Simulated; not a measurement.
{"formula": "C12H16Cl4N2O6Pt", "space_group": "P-1", "property": "band gap", "method": {"name": "HSE06, without phonons or spin–orbit coupling, but for the values that name the coupling", "program": "dft", "known_error": ""}, "notes": ["If this gap lies between the filled and the empty d levels of Pt, excitations within that shell can absorb light far below it.", "The change that spin–orbit coupling makes to the gap is from HSE06 made self-consistent with it.", "Coordinates of k are in the reciprocal axes of the conventional cell."], "structure": {"cell": {"a": 6.902, "b": 8.415, "c": 8.721, "alpha": 86.2, "beta": 71.68, "gamma": 67.22}, "sites": [["N", "2i", 0.4519, 0.1724, 0.7872], ["H", "2i", 0.0428, 0.5508, 0.7943], ["H", "2i", 0.1737, 0.0477, 0.6028], ["H", "2i", 0.3118, 0.7279, 0.7107], ["H", "2i", 0.3538, 0.4075, 0.3749], ["H", "2i", 0.3818, 0.4137, 0.8831], ["H", "2i", 0.3466, 0.6874, 0.5293], ["H", "2i", 0.4098, 0.8809, 0.1753], ["H", "2i", 0.5121, 0.9319, 0.697], ["Pt", "1a", 0, 0, 0], ["C", "2i", 0.0884, 0.308, 0.6887], ["C", "2i", 0.1146, 0.6213, 0.3623], ["C", "2i", 0.1433, 0.414, 0.7691], ["C", "2i", 0.2178, 0.1322, 0.6614], ["C", "2i", 0.328, 0.3418, 0.8188], ["C", "2i", 0.4027, 0.0667, 0.7123], ["O", "2i", 0.1803, 0.7167, 0.4126], ["O", "2i", 0.2095, 0.4526, 0.3466], ["O", "2i", 0.4218, 0.6991, 0.6041], ["Cl", "2i", 0.1192, 0.1214, 0.1641], ["Cl", "2i", 0.2931, 0.7389, 0.9845]], "relaxed_in": "r²SCAN+rVV10", "starting_structure": "a measured one from the Crystallography Open Database"}, "values": {"band_gap_eV": 2.61, "gap_type": "indirect, but nearly direct", "valence_top_at": "zone-boundary point k = (0.5, 0, 0.5)", "conduction_bottom_at": "zone-boundary point k = (0, 0.5, −0.5)", "least_direct_gap_eV": 2.63, "least_direct_gap_at": "zone-boundary point k = (0, 0.5, −0.5)", "band_gap_with_spin_orbit_eV": 2.33, "least_direct_gap_with_spin_orbit_eV": 2.35}, "ground_state": {"method": "r²SCAN+rVV10", "program": "dft", "energy_above_hull_meV_per_atom": 157, "band_gap_eV": 1.6, "band_gap_with_spin_orbit_eV": 1.34, "magnetic_order": "none"}, "run_times": {"this_property": ["HSE06 single point with band energies (41 atoms, 24 k-points, bands at 5 k-points): 58 s on 32 vCPUs (Intel Xeon).", "HSE06 single point with band energies (41 atoms, 12 k-points, bands at 3 k-points): 48 s on 16 vCPUs (Intel Xeon).", "HSE06+SOC single point with band energies (41 atoms, 12 k-points, bands at 3 k-points): 2.4 min on 32 vCPUs (Intel Xeon).", "Together these used 2.0 vCPU-hours."]}}